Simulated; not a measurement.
{"material": "amorphous HfSiO₄", "defect": "Zr in place of Si", "method": "These results are calculated by density functional theory, in the hybrid HSE06 unless a key names another functional. The film is modelled by 6 periodic cells, with no surface, which were chosen from 8 for a low energy, a wide gap and few dangling bonds. First the learned potential PET-MAD-S 1.6 quenched them from the melt at about 70 K/ps, with springs to keep hot anions from pairing. r²SCAN then aged each by keeping whichever of over 100 local disturbances lowered it, and r²SCAN+rVV10 relaxed it to zero stress. Plain r²SCAN then relaxed its atoms once more. Each site is a random Si atom of a cell. The film only relaxes about the defect, and isn't melted or annealed with it, so an impurity that was there during growth may be bonded otherwise. Our plane-wave PAW DFT code relaxed each charge at fixed volume and spin, first in r²SCAN (500 eV) from distorted starts and from the neighbouring charges' structures, and then in HSE06 (450 eV) from the best of those, at Γ. Spin–orbit coupling and zero-point motion are left out. Charged cells have Kumagai and Oba's correction, and vertical levels that of Gake et al., both in our own code, with the film's dielectric constants from perturbation theory in r²SCAN, at Γ in one to three of its cells.", "known_error": "In our tests, mostly on vacancies, H and main-group guests in oxides and nitrides, a site's thermodynamic level in HSE06 moved by 0.05 eV in VASP at the same structures (root mean square), by 0.2 in a cell four times as large, and by 0.2 with 60% more starts, which moved a mean of six sites by 0.1. Most hardly moved, and a few by 1 eV or more. Those starts moved HSE06's vertical levels by 0.4 eV, and formation energies in both HSE06 and r²SCAN by 0.2, apart from two sites in Si₃N₄. Where we compared them, HSE06's gaps of such cells lay from about 1.5 eV under measured ones (SiO₂ and AlN) to about 1 over (Nb₂O₅), so whether a level near an edge is in a real film's gap isn't settled.", "check_against_measurements": "In HSE06, eleven vertical levels in amorphous oxides were 0.9 eV from measured absorption, photoemission and detrapping energies (root mean square), which misses our bar of 0.6, though an absorption also has the attraction that these leave out. The error in a change was 1.2 eV, against 2.1 for predicting none. HSE06's thermodynamic levels in two silicate glasses failed against redox potentials in melts: under 80% of pairs were in order, and changes were worse than predicting none. A melt compensates each charge and these cells don't, and the errors follow the defect's charge, by about 1 eV for each unit.", "definitions": "A level is the Fermi level at which two relaxed charges are equal in energy, whatever barrier lies between them. A vertical level keeps the atoms of its first charge, and has no attraction between electron and hole. Each method's edges are its own highest filled and lowest empty levels of the same cell with nothing added. They can be tail states, and they and the film's own traps can lie on the miscoordinated atoms that a fast quench leaves. U is the level at which a charge gains an electron less that at which it loses one. It is given only at sites where every carrier is on or beside the defect, and the spin on the Zr changes in both steps with no bond between anions made or broken, so its mean needn't be the difference of the mean levels. A carrier counts as spread if under about half of it lies in a sphere of 15 atoms' volume. So small a cell can't hold a shallow, hydrogen-like state. A state with no unpaired electron is spin-restricted. Each method has its own state of each charge, which is the lowest that it found, except that one with a spread carrier has to be 0.7 eV lower to count, and one with a carrier trapped elsewhere 0.5 eV. Charges that weren't tried can be lower, as the film itself can trap further carriers. A bond is any contact within 0.45 Å of the covalent radii's sum that no third atom bridges at over 80°. Formation energies have the Fermi level at the method's own valence edge, and exchange atoms with ω-Zr and Si. They leave out what the glass itself gained, where undoing the defect shows a gain. If the Zr held all the change, its formal valence would be the charge plus 4. An atom's spin or share is that in its Voronoi cell.", "charges_tried": ["+1", "0", "−1"], "site": "1 of 6", "place_angstrom": [8.31, 5.74, 2.7], "bonds_of_the_Si_that_was_there_in_r2scan": "O at 1.60, O at 1.60, O at 1.61, O at 1.62 Å", "the_host_cells_atoms_by_number_of_bonds_in_r2scan": {"Hf": {"5": 2, "6": 12, "7": 2, "8": 2}, "O": {"2": 36, "3": 31, "4": 5}, "Si": {"4": 17, "5": 1}}, "structure_before_relaxing_made_from_the_r2scan_host": {"lattice_angstrom": [[11.572, 0.355, 0.356], [0.357, 11.033, -0.283], [0.352, -0.285, 11.253]], "positions_angstrom": {"Hf1": [3.25, 3.2, 6.67], "Hf2": [8.77, 5.44, 6.01], "Hf3": [0.59, 6.2, 6.61], "Hf4": [2.67, 8.62, 6.15], "Hf5": [2.84, 6.57, 9.41], "Hf6": [0.67, 9.71, -0.12], "Hf7": [3.5, 2.41, 3.36], "Hf8": [0.32, 1.63, 1.77], "Hf9": [6.57, 3.13, 6.55], "Hf10": [3.47, 0.75, 0.31], "Hf11": [0.49, 3.52, 4.79], "Hf12": [5.27, 6.72, 6.67], "Hf13": [10.59, 7.65, 10.1], "Hf14": [1.68, 0.74, 9.2], "Hf15": [11.48, 4.37, 10.07], "Hf16": [1.31, 0.48, 5.88], "Hf17": [6.05, 4.79, 9.26], "Hf18": [9.54, 1.51, 6.75], "O19": [0.95, 11.45, 3.17], "O20": [2.25, 2.2, 5.0], "O21": [1.36, 9.3, 1.7], "O22": [9.23, 7.22, 6.86], "O23": [10.44, 0.63, 1.52], "O24": [2.72, 4.37, 1.02], "O25": [3.57, 7.61, -0.39], "O26": [12.03, 2.6, 9.55], "O27": [6.79, 7.86, 6.3], "O28": [2.51, 6.87, 7.48], "O29": [1.27, 7.74, 10.05], "O30": [8.77, 8.81, 4.76], "O31": [7.35, 1.3, 6.93], "O32": [4.82, 6.25, 8.56], "O33": [0.79, 5.78, 1.98], "O34": [4.19, 7.6, 5.08], "O35": [7.98, 6.93, 1.69], "O36": [8.7, 7.55, 10.51], "O37": [-0.24, 2.93, 3.08], "O38": [8.14, 6.01, 4.29], "O39": [10.87, 5.4, 5.78], "O40": [4.35, 8.7, 7.47], "O41": [11.38, 2.32, 6.17], "O42": [5.96, 10.83, 7.88], "O43": [2.33, 1.64, 7.45], "O44": [4.88, 3.63, 7.69], "O45": [1.59, -0.82, 7.57], "O46": [10.54, 9.04, 8.75], "O47": [7.94, 2.31, 10.97], "O48": [0.63, 8.27, 6.69], "O49": [7.37, 4.51, 2.29], "O50": [1.61, 0.21, 11.35], "O51": [9.88, 5.38, 2.55], "O52": [4.13, 5.16, 5.46], "O53": [1.75, 9.58, 4.54], "O54": [8.53, -0.8, 2.84], "O55": [9.13, 0.39, 5.13], "O56": [3.86, 10.68, 9.33], "O57": [8.26, 9.83, 7.06], "O58": [7.31, 3.33, 8.68], "O59": [2.26, 4.65, 9.83], "O60": [8.8, 3.46, 6.42], "O61": [4.78, 4.02, 10.45], "O62": [3.35, 6.24, 2.9], "O63": [3.01, 2.12, 10.37], "O64": [1.59, 4.37, 6.51], "O65": [11.44, 6.11, 8.83], "O66": [4.05, 9.95, 0.64], "O67": [9.31, 1.62, 8.73], "O68": [11.15, 5.99, 11.46], "O69": [11.04, 9.53, 3.81], "O70": [12.18, 10.65, 9.55], "O71": [4.76, 1.98, 5.74], "O72": [7.08, 1.96, 2.25], "O73": [11.33, 11.1, 6.94], "O74": [7.05, 5.64, 10.69], "O75": [2.15, 4.15, 3.54], "O76": [9.59, 4.01, 9.84], "O77": [5.38, 1.24, 0.36], "O78": [3.33, -0.32, 5.83], "O79": [6.33, 10.63, 5.29], "O80": [10.3, 9.41, 0.4], "O81": [6.86, 3.3, 4.59], "O82": [6.02, 8.14, 0.68], "O83": [4.99, 3.48, 2.77], "O84": [5.7, 8.91, 9.7], "O85": [4.37, 0.65, 3.6], "O86": [2.46, 1.77, 1.84], "O87": [7.9, 0.17, 0.53], "O88": [1.85, 6.72, 5.0], "O89": [11.48, 3.96, 0.87], "O90": [6.81, 5.27, 6.91], "Si91": [6.59, 3.31, 3.01], "Si92": [7.07, 10.86, 6.71], "Si93": [3.26, 3.67, 10.72], "Si94": [2.26, 5.2, 2.3], "Si95": [9.12, -0.37, 1.41], "Si96": [0.91, 9.81, 3.16], "Si97": [11.12, 5.43, 1.56], "Si98": [4.96, 9.76, 8.54], "Si99": [8.31, 8.41, 6.26], "Si100": [9.52, 10.05, 4.04], "Si101": [4.74, 8.7, -0.11], "Si102": [7.26, 7.19, 0.26], "Si103": [11.75, 9.94, 8.05], "Si104": [6.94, 1.49, 0.7], "Si105": [8.58, 2.77, 9.56], "Si106": [3.35, 6.29, 4.53], "Si107": [4.61, 0.39, 5.17], "Zr108": [8.31, 5.74, 2.7]}}, "gap_in_hse06_ev": 5.88, "gap_in_r2scan_ev": 4.72, "levels": [{"charges": "+1/0", "above_valence_edge_in_hse06_ev": 1.08, "below_conduction_edge_in_hse06_ev": 4.8, "above_valence_edge_in_r2scan_ev": 0.38, "notes_on_hse06": ["Here the spin changes on the atoms beside the Zr, and hardly on the Zr itself."]}, {"charges": "0/−1", "above_valence_edge_in_hse06_ev": 5.04, "below_conduction_edge_in_hse06_ev": 0.84, "above_valence_edge_in_r2scan_ev": 4.25, "notes_on_hse06": ["Here a carrier lies mainly on the film's atoms beyond the defect's first neighbours at charge −1, in a trap that the film has anyway or that the defect made."]}], "vertical_levels": [{"from_charge": "+1", "to_charge": "0", "above_valence_edge_in_hse06_ev": 3.08, "below_conduction_edge_in_hse06_ev": 2.8}], "states_in_hse06": [{"charge": "+1", "unpaired_electrons": 1, "carriers": "on or beside the defect", "lowest_of_the_charges_tried_at_fermi_levels": "below 1.08 eV", "formation_energy_in_r2scan_ev": -0.87, "correction_included_in_hse06_ev": 0.32, "bonds_of_the_added_Zr": "O at 1.90, O at 1.93, O at 1.94, O at 2.20, O at 2.51 Å", "atoms_with_most_spin": [{"atom": "O38", "spin": 0.83, "from_the_added_atom_angstrom": 2.2, "bonds": "Zr at 2.20, Hf at 2.27 Å"}, {"atom": "O27", "spin": 0.12, "from_the_added_atom_angstrom": 3.2, "bonds": "Si at 1.62, Hf at 1.99 Å"}], "other_minima": [{"uncorrected_energy_over_this_in_hse06_ev": 0.08, "unpaired_electrons": 1, "carriers": "some trapped elsewhere in the film"}, {"uncorrected_energy_over_this_in_hse06_ev": 0.45, "unpaired_electrons": 1}], "unpaired_electrons_tried_in_either_method": [1], "starts": {"HSE06": 4, "r²SCAN": 13}, "largest_force_ev_per_angstrom": 0.02, "relaxed_positions_of_atoms_that_moved_over_0.15_angstrom": {"Hf2": [9.13, 5.28, 7.37], "Hf3": [0.56, 6.1, 6.76], "Hf4": [2.65, 8.5, 6.29], "Hf5": [2.86, 6.43, 9.53], "Hf6": [1.04, 9.4, -0.19], "Hf7": [3.47, 2.94, 3.25], "Hf8": [0.32, 1.51, 1.91], "Hf10": [3.5, 0.92, 0.34], "Hf11": [0.34, 3.46, 4.8], "Hf12": [5.41, 6.67, 7.02], "Hf13": [10.39, 7.66, 10.25], "Hf15": [11.23, 4.22, 10.17], "Hf16": [1.47, 0.48, 5.82], "Hf17": [6.07, 4.9, 9.47], "Hf18": [9.56, 1.34, 6.73], "O19": [1.08, 11.29, 3.27], "O20": [2.22, 2.37, 4.95], "O21": [1.44, 9.18, 1.74], "O22": [9.35, 7.29, 6.96], "O23": [10.4, 0.73, 1.67], "O25": [3.04, 8.35, -0.58], "O26": [11.87, 2.46, 9.75], "O27": [6.87, 7.58, 6.04], "O28": [2.55, 6.7, 7.65], "O29": [1.05, 7.37, 10.01], "O30": [8.85, 8.45, 4.6], "O31": [7.39, 1.27, 6.74], "O32": [4.95, 6.57, 8.96], "O33": [0.76, 6.08, 1.47], "O34": [4.17, 7.06, 5.37], "O35": [7.59, 7.27, 1.93], "O36": [8.47, 7.56, 10.69], "O37": [-0.48, 2.66, 3.23], "O38": [7.93, 5.53, 5.46], "O39": [10.81, 5.28, 6.05], "O42": [6.0, 10.83, 7.72], "O44": [5.0, 4.49, 7.1], "O45": [1.89, -0.75, 7.43], "O46": [10.31, 9.04, 8.86], "O48": [0.69, 8.21, 6.98], "O49": [7.53, 4.7, 2.76], "O50": [1.7, 0.05, 11.34], "O51": [10.11, 5.79, 2.89], "O52": [3.62, 4.53, 4.82], "O53": [1.86, 9.36, 4.61], "O54": [8.66, -0.98, 2.81], "O55": [9.19, 0.08, 5.19], "O56": [3.93, 10.84, 9.27], "O57": [8.16, 9.72, 6.79], "O58": [6.89, 3.13, 8.78], "O59": [1.68, 4.61, 9.94], "O60": [8.73, 3.41, 6.64], "O61": [4.09, 4.55, 9.93], "O62": [3.1, 6.31, 2.91], "O64": [1.53, 4.35, 6.68], "O65": [10.9, 5.96, 8.76], "O66": [4.21, 10.17, 0.75], "O67": [9.1, 1.45, 8.67], "O68": [10.64, 5.88, 11.45], "O69": [11.15, 9.33, 3.85], "O70": [12.39, 10.37, 9.5], "O71": [4.84, 2.0, 6.16], "O72": [7.17, 2.13, 2.18], "O73": [11.32, 10.99, 7.1], "O74": [7.02, 5.43, 11.06], "O75": [1.61, 4.26, 3.24], "O76": [9.33, 4.01, 9.27], "O77": [5.44, 1.39, 0.3], "O78": [3.35, -0.09, 5.44], "O79": [6.29, 10.71, 5.07], "O80": [10.47, 9.47, 0.38], "O81": [6.64, 3.17, 4.57], "O82": [5.53, 7.88, 0.52], "O83": [5.08, 3.74, 2.48], "O84": [5.7, 9.1, 9.71], "O85": [4.56, 1.35, 3.65], "O88": [1.75, 6.62, 5.14], "O89": [11.25, 4.04, 0.99], "O90": [7.17, 5.68, 7.94], "Si92": [7.05, 10.85, 6.5], "Si93": [2.89, 3.75, 10.66], "Si94": [2.02, 5.37, 2.14], "Si96": [1.03, 9.64, 3.23], "Si97": [10.96, 5.57, 1.56], "Si99": [8.34, 8.24, 6.17], "Si100": [9.63, 9.82, 3.99], "Si101": [4.57, 8.93, -0.18], "Si102": [7.01, 7.19, 0.43], "Si103": [11.55, 9.8, 8.18], "Si105": [8.36, 2.65, 9.4], "Si106": [3.17, 6.07, 4.53], "Si107": [4.69, 0.69, 5.1], "Zr108": [8.31, 6.29, 3.43]}}, {"charge": "0", "unpaired_electrons": 0, "lowest_of_the_charges_tried_at_fermi_levels": "above 1.08 eV and below 5.04 eV", "formation_energy_in_r2scan_ev": -0.49, "bonds_of_the_added_Zr": "O at 1.90, O at 1.93, O at 1.95, O at 1.97 Å", "unpaired_electrons_tried_in_either_method": [0], "starts": {"HSE06": 2, "r²SCAN": 14}, "largest_force_ev_per_angstrom": 0.022, "relaxed_positions_of_atoms_that_moved_over_0.15_angstrom": {"Hf2": [8.85, 5.42, 6.57], "Hf3": [0.54, 6.11, 6.73], "Hf6": [1.02, 9.44, -0.22], "Hf7": [3.47, 2.78, 3.35], "Hf10": [3.51, 0.94, 0.35], "Hf11": [0.35, 3.46, 4.78], "Hf12": [5.49, 6.98, 6.94], "Hf15": [11.27, 4.33, 10.13], "O19": [1.06, 11.32, 3.24], "O22": [9.43, 7.38, 6.95], "O25": [3.07, 8.38, -0.62], "O26": [11.93, 2.53, 9.78], "O27": [6.95, 8.11, 6.48], "O28": [2.54, 6.73, 7.59], "O29": [1.11, 7.44, 9.98], "O30": [8.83, 8.69, 4.67], "O31": [7.33, 1.32, 6.71], "O32": [4.96, 6.59, 8.8], "O33": [0.9, 6.08, 1.52], "O34": [4.28, 7.05, 5.32], "O35": [7.68, 7.25, 1.63], "O36": [8.51, 7.62, 10.42], "O37": [-0.46, 2.7, 3.18], "O38": [7.95, 5.96, 4.99], "O42": [6.07, 10.84, 7.76], "O43": [2.18, 1.6, 7.44], "O44": [4.78, 3.99, 7.54], "O49": [7.51, 4.52, 2.49], "O51": [10.22, 5.74, 2.85], "O52": [3.72, 4.46, 4.94], "O53": [1.82, 9.37, 4.53], "O54": [8.63, -0.94, 2.75], "O55": [9.21, 0.3, 5.04], "O56": [3.94, 10.88, 9.25], "O57": [8.45, 10.02, 6.85], "O58": [7.0, 3.14, 8.77], "O59": [1.8, 4.66, 9.93], "O60": [8.68, 3.42, 6.52], "O61": [4.18, 4.73, 10.16], "O64": [1.48, 4.31, 6.62], "O65": [11.16, 6.05, 8.83], "O66": [4.24, 10.18, 0.72], "O67": [9.13, 1.5, 8.67], "O68": [10.77, 5.96, 11.46], "O70": [12.37, 10.48, 9.55], "O71": [4.76, 1.89, 6.09], "O75": [1.71, 4.24, 3.32], "O76": [9.42, 3.99, 9.5], "O77": [5.45, 1.36, 0.29], "O78": [3.29, -0.28, 5.66], "O80": [10.48, 9.46, 0.34], "O81": [6.6, 3.28, 4.61], "O82": [5.58, 7.87, 0.4], "O83": [5.05, 3.57, 2.52], "O84": [5.7, 9.11, 9.66], "O85": [4.43, 1.08, 3.68], "O88": [1.87, 6.6, 5.11], "O89": [11.38, 4.08, 0.97], "O90": [6.89, 5.44, 7.39], "Si92": [7.1, 10.87, 6.54], "Si93": [2.97, 3.8, 10.7], "Si94": [2.13, 5.32, 2.19], "Si96": [0.99, 9.68, 3.16], "Si97": [11.1, 5.6, 1.53], "Si98": [4.98, 9.92, 8.47], "Si99": [8.5, 8.49, 6.26], "Si101": [4.59, 8.94, -0.23], "Si102": [7.07, 7.22, 0.15], "Si105": [8.44, 2.69, 9.48], "Si106": [3.27, 5.98, 4.56], "Zr108": [8.33, 6.14, 3.07]}}, {"charge": "−1", "unpaired_electrons": 1, "carriers": "some trapped elsewhere in the film", "lowest_of_the_charges_tried_at_fermi_levels": "above 5.04 eV", "formation_energy_in_r2scan_ev": 3.76, "correction_included_in_hse06_ev": -0.09, "bonds_of_the_added_Zr": "O at 1.90, O at 1.94, O at 1.99, O at 2.06 Å", "atoms_with_most_spin": [{"atom": "Hf2", "spin": 0.55, "from_the_added_atom_angstrom": 3.2, "bonds": "O at 2.01, O at 2.08, O at 2.10, O at 2.13, O at 2.18 Å"}, {"atom": "Zr108", "spin": 0.15}], "other_minima": [{"uncorrected_energy_over_this_in_hse06_ev": 0.33, "unpaired_electrons": 1}, {"uncorrected_energy_over_this_in_hse06_ev": 0.36, "unpaired_electrons": 1}], "unpaired_electrons_tried_in_either_method": [1], "starts": {"HSE06": 4, "r²SCAN": 12}, "largest_force_ev_per_angstrom": 0.013, "relaxed_positions_of_atoms_that_moved_over_0.15_angstrom": {"Hf2": [8.78, 5.4, 6.23], "Hf3": [0.49, 6.09, 6.73], "Hf4": [2.67, 8.42, 6.17], "Hf6": [1.05, 9.42, -0.23], "Hf7": [3.48, 2.73, 3.38], "Hf10": [3.53, 0.95, 0.33], "Hf11": [0.36, 3.43, 4.81], "Hf12": [5.76, 6.94, 6.66], "Hf15": [11.31, 4.34, 10.2], "Hf18": [9.49, 1.37, 6.71], "O19": [1.06, 11.3, 3.23], "O22": [9.43, 7.31, 6.81], "O23": [10.42, 0.75, 1.62], "O25": [3.12, 8.35, -0.64], "O26": [12.01, 2.54, 9.87], "O27": [7.02, 8.39, 6.76], "O28": [2.45, 6.74, 7.58], "O29": [1.16, 7.44, 9.99], "O31": [7.33, 1.3, 6.74], "O32": [4.97, 6.52, 8.5], "O33": [0.82, 6.05, 1.66], "O34": [4.26, 7.07, 5.28], "O35": [7.69, 7.22, 1.65], "O36": [8.55, 7.65, 10.46], "O37": [-0.46, 2.69, 3.2], "O38": [7.23, 6.35, 5.11], "O40": [4.4, 8.81, 7.34], "O42": [6.11, 10.83, 7.81], "O43": [2.16, 1.56, 7.44], "O44": [4.75, 3.82, 7.66], "O45": [1.63, -0.96, 7.49], "O49": [7.43, 4.6, 2.62], "O50": [1.75, 0.11, 11.35], "O51": [10.04, 5.83, 2.87], "O52": [3.73, 4.45, 5.0], "O53": [1.83, 9.34, 4.53], "O54": [8.64, -0.96, 2.73], "O55": [9.23, 0.34, 4.98], "O56": [3.95, 10.85, 9.24], "O57": [8.61, 10.12, 6.83], "O58": [7.06, 3.16, 8.79], "O59": [1.86, 4.67, 9.9], "O61": [4.23, 4.82, 10.21], "O63": [3.15, 2.28, 10.33], "O64": [1.47, 4.28, 6.63], "O65": [11.2, 6.06, 8.87], "O66": [4.25, 10.18, 0.7], "O67": [9.17, 1.54, 8.68], "O68": [10.79, 6.0, 11.49], "O70": [12.36, 10.46, 9.55], "O71": [4.75, 1.87, 6.09], "O75": [1.74, 4.17, 3.34], "O76": [9.49, 3.96, 9.62], "O78": [3.3, -0.3, 5.66], "O80": [10.51, 9.48, 0.33], "O81": [6.57, 3.26, 4.66], "O82": [5.62, 7.89, 0.42], "O83": [5.03, 3.55, 2.55], "O84": [5.71, 9.07, 9.64], "O85": [4.45, 1.03, 3.69], "O88": [1.85, 6.55, 5.11], "O89": [11.31, 4.11, 1.04], "O90": [6.87, 5.29, 7.29], "Si92": [7.13, 10.82, 6.58], "Si93": [3.04, 3.84, 10.69], "Si94": [2.1, 5.28, 2.22], "Si96": [1.0, 9.66, 3.16], "Si97": [10.99, 5.63, 1.62], "Si98": [4.99, 9.87, 8.44], "Si99": [8.57, 8.56, 6.3], "Si101": [4.62, 8.93, -0.23], "Si102": [7.09, 7.22, 0.15], "Si106": [3.26, 5.95, 4.57], "Zr108": [8.14, 6.25, 3.26]}}]}